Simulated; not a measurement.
{"formula": "NaErS2", "space_group": "R-3m", "property": "point defect", "of": {"defect": "interstitial Er"}, "method": {"name": "r²SCAN supercell at one k-point, searched from several starting structures in PBEsol, corrected for its size, and set against HSE06's band edges, with the 4f electrons of Er held in the core, as many as Er³⁺ has", "program": "VASP 6.6.1, with our DFT code for the band edges and the permittivity, and pydefect 0.10.1 for the correction", "known_error": "This sort of defect wasn't checked systematically, but donors' levels deeper than 0.1 eV were 0.4 eV from measured ones on average, and anion vacancies' 0.6 eV; any level at which the 4f shell of Er gains or loses an electron is missing, and so is any charge that needs one; formation energies were 0.5 eV off for Schottky and Frenkel pairs, nearly all in halides, and a like calculation of neutral oxygen vacancies was 0.8 eV off."}, "notes": ["Charges from +3 to +1 were calculated, in a supercell of 48 atoms whose images lie 10.5 Å apart. There, at one mean-value k-point, away from Γ, VASP relaxed nine defect structures with PBEsol, and then, with r²SCAN, the best at each charge that the defect held. A relaxation stops, often at its first step in the second functional, once it is predicted to gain under 4 meV more in the first or 8 meV in the second, and that gain is counted. One that runs out of steps may have up to 50 meV left. The size correction (after Kumagai and Oba) uses a static permittivity of 8.4 to 14.3 by axis.", "Aligned by the mean electrostatic potential, HSE06's valence-band top lies 0.37 eV below r²SCAN's, and its conduction-band bottom 0.16 eV above r²SCAN's, whose gap is 2.72 eV with the supercell's settings. The 4f electrons of Er are held in the core, so any band edge, level or trapping that they would bring is left out. Unless it is said below, a deep level stays put while those edges move, so its depth changes by that edge's shift.", "The remaining notes are on the crystal's structure and ground state.", "Er is calculated as trivalent, with its 4f electrons held in the core, so their moment and levels are left out. Its PAW file is pslibrary's, regenerated with an added f projector that was set by agreement with VASP.", "The gap in r²SCAN is usually too narrow, but the 4f levels that are left out, above all Pr's and Tb's, can really lie inside a wide gap, and make the real one narrower still."], "caution": "Some of these results are doubtful; see the notes after them.", "values": {"host_band_gap_eV": 3.25, "stable_charges": [3, 2, 1, 0], "further_charges_may_be_stable": true, "transition_levels": [{"charges": "+3/+2", "above_valence_band_eV": 2.25, "below_conduction_band_eV": 1.0}, {"charges": "+2/+1", "above_valence_band_eV": 3.07, "below_conduction_band_eV": 0.19}, {"charges": "+1/0", "above_valence_band_eV": null, "below_conduction_band_eV": null}], "formation_energy_with_fermi_level_at_valence_band_top_eV": {"+3": -3.84, "+2": -1.59, "+1": 1.48, "0": null}, "formation_energy_with_fermi_level_in_mid_gap_eV": 1.04, "growth_for_these_energies": {"favours_the_defect": "most", "chemical_potentials_from_elements_at_0_K_eV": {"Er": -0.35}, "in_equilibrium_with": ["elemental Na", "solid NaEr₅S₆ from Alexandria"]}, "opposite_growth": {"chemical_potentials_from_elements_at_0_K_eV": {"Er": -6.49}, "in_equilibrium_with": ["solid NaS₂ from the Materials Project"], "adds_to_formation_energy_eV": 6.14}, "unpaired_electrons_outside_4f_shells": {"+3": 0, "+2": 1, "+1": 0}, "capture_of_a_carrier": {"charge_before": 2, "captures": "hole", "zero_phonon_line_eV": 2.25, "relaxation_energy_eV": 0.37, "mean_phonon_energy_meV": 33, "huang_rhys_factor": 11.2, "classical_barrier_to_nonradiative_capture_eV": 2.35, "emission_peak_if_radiative_eV": 1.87, "emission_width_at_300_K_eV": 0.35}}, "structure": {"cell": {"a": 3.931, "c": 19.821}, "sites": [["Na", "3a", 0, 0, 0], ["Er", "3b", 0, 0, 0.5], ["S", "6c", 0, 0, 0.2421]], "relaxed_in": "r²SCAN", "starting_structure": "a measured one from the Crystallography Open Database"}, "ground_state": {"method": "r²SCAN", "program": "our DFT code", "energy_above_hull_meV_per_atom": 0, "magnetic_order_without_4f_moments": "none"}, "notes_on_the_results": {"notes": ["The level (+1/0) isn't settled: at a charge of 0, its electron might trap itself in so polar a crystal, and no distortion that would trap it was calculated. It isn't known whether the defect can turn negative. At a charge of +1 the electron has a wide orbital made of the band's own states, so that electron's energy is counted from the conduction-band bottom, and moves with it from r²SCAN to HSE06.", "At a charge of +3, it has 4 S at 2.52 Å and 1 Na at 3.06 Å, and 3 Na atoms have moved 0.7 to 0.8 Å away from it. At a charge of +2, with one unpaired electron and 72% of the atoms' spin on two Er, it has 4 S at 2.52 to 2.56 Å and 3 Na at 3.07 Å, and 3 Na atoms have moved 0.7 Å away from it. At a charge of +1, it has 4 S at 2.49 to 2.57 Å and 1 Na at 3.03 Å, and 3 Na atoms have moved 0.7 to 0.8 Å away from it.", "From its element at 0 K, whatever else that would form, it costs 0.35 eV less.", "At a charge of +2 the defect can capture a hole from the valence-band top, which frees 2.25 eV. The atoms then move, by 1.9 amu^½ Å in mass-weighted distance, and give 0.37 eV to phonons, so the emission peaks at 1.87 eV. Of that relaxation, 0.20 eV is the correction for the cell's size, mostly for the ions' polarisation beyond it. The motion and its forces are only those within the cell. By the forces that set off that motion, the phonons' mean energy is 33 meV, and so the Huang–Rhys factor is 11. That makes the band 0.26 eV wide at half its height in the cold, and 0.35 eV at 300 K. The two states' parabolas cross 2.3 eV up, which is the classical barrier to capture without light. Any error in HSE06's gap passes into these energies. Stiff modes rule the phonons' mean energy, so the Huang–Rhys factor is a lower bound. This isn't the light of a transition within Er's own d or f shells, which wasn't calculated. In our tests in GaN, this method's emission peaks were 0.15 to 0.9 eV too low.", "These further numbers aren't settled. With a calculated band mass of 0.52 free-electron masses, a hydrogen-like model would bind the electron at a charge of 0 by roughly 0.05 eV.", "These numbers aren't settled, and are only for information. With the Fermi level at the valence-band top, the formation energy came out at 4.68 eV or less at a charge of 0. A bound isn't a run's energy, but that of the next charge with a weakly bound carrier added.", "With the Fermi level less than 1.28 eV above the valence-band top its energy is below zero, so it would form until it had pushed the Fermi level back.", "The size correction reaches 2.2 eV, so the energy at a charge of +3 is less sure. Each charge's spin was chosen at a k-point that splits degenerate levels, and in PBEsol unless another came close there, so a higher one may be the true one. Only its likeliest places were calculated, so a lower one may have been missed. Only the nearest neighbours are listed, so longer bonds may be left out. HSE06 often makes so wide a gap too narrow, by a few tenths of an eV or, in the widest, by over 2 eV, so levels may lie further from one edge or both than is given, and one just inside the true gap may be missed. The edges' error also passes into the formation energies of charged states, and of those with a shallow or localised carrier.", "The remaining notes are on the crystal's structure and ground state.", "Learned potentials relaxed some other structures of this formula and put them higher, and DFT didn't calculate them, so one may still be lower."]}, "run_times": {"this_property": ["Our DFT code, r²SCAN single point (4 atoms, 108 k-points): 6 s on 4 vCPUs (Intel Xeon).", "Our DFT code, HSE06 single point with band energies (4 atoms, 108 k-points, bands at 1 k-point): 15 s on 16 vCPUs (Intel Xeon).", "Our DFT code, r²SCAN single point with band energies (4 atoms, 256 k-points, bands at 4 k-points): 7 s on 4 vCPUs (Intel Xeon).", "Our DFT code, r²SCAN DFPT Γ-point phonons, permittivity and Born charges with their ground state (4 atoms, 108 k-points, 256-point k-mesh for the field's response in a reduced basis, 400-point k-mesh for the sum of the electric susceptibility): 86 s on 4 vCPUs (AMD EPYC).", "pydefect, finite-size charge corrections, 14 runs: 2 to 3 s each on 4 vCPUs, summing to 36 s.", "Its runs, timed or not, include those on the perfect crystal, and any on an element, but not those behind its hull of competing phases."]}}